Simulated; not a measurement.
{"formula": "RaCrF6", "space_group": "C2/m", "property": "magnetocrystalline anisotropy and orbital moments", "method": {"name": "r²SCAN with spin–orbit coupling, in the projected form, by second variation", "program": "dft", "known_error": "Our tests hardly cover such a crystal, and so don't give its error. r²SCAN has no unique form for spins that can tilt. On 60 random magnets with small cells, in the DFT code but with older PAW data and coarser k-meshes, the spin–orbit part in its multicollinear form, which we trust less, differed from the projected form's by a median of 21%, and had the other sign for 6. In the projected form, second variation came within 10% of self-consistent runs for 56 of the 58 of those that had both."}, "notes": ["These values belong to the calculated collinear order, which may well not be the real one, and another order would have others.", "With so heavy an element, second variation can be a third off a self-consistent result.", "An element's sites are numbered as they come in the structure.", "The remaining notes are on the crystal's structure and ground state.", "Nearly all the compounds of Ra from which the hull is built are copies of like elements' compounds, so a missing competing phase is likelier than usual.", "In our tests on five chlorides and bromides, the gap in r²SCAN with a U was up to 1.5 eV too narrow. We have tested no fluoride, whose gap may be several eV too narrow.", "r²SCAN+U can choose the wrong magnetic order, or give one to a crystal that really has none.", "With a U, an order of the d orbitals can distort a crystal far more than it really does."], "caution": "Some of these results are doubtful; see the notes after them.", "values": {"anisotropy_constant_MJ_per_m3": 0.051, "anisotropy_energy_meV_per_magnetic_atom": 0.038, "easy_axis": "[0.54 0 1]", "hard_axis": "[1 0 −0.82]", "direction_is_clear_of_the_known_error": false, "spin_magnetisation_T": 0.2, "orbital_moments_μB": {"spins along [0.54 0 1]": {"Cr": -0.042}, "spins along b": {"Cr": -0.041}}}, "structure": {"cell": {"a": 6.558, "b": 7.557, "c": 4.868, "beta": 102.45}, "sites": [["Ra", "2a", 0, 0, 0], ["Cr", "2d", 0, 0.5, 0.5], ["F", "4i", 0.2341, 0, 0.5771], ["F", "8j", 0.0913, 0.3325, 0.7642]], "relaxed_in": "r²SCAN+U (U = 1 eV on Cr)", "starting_structure": "a guess, made by putting other elements into another crystal's structure, with its cell estimated from like compounds, by learned potentials and a fit to DFT's volumes"}, "ground_state": {"method": "r²SCAN+U", "program": "dft", "energy_above_hull_meV_per_atom": 0, "magnetic_order": "ferromagnetic", "kind_of_order_is_decided_in_this_method": false}, "notes_on_the_results": {"notes": ["These values may be far off, even in sign, since it is an insulator whose Cr has 2 of one spin's d orbitals, and none of the other's, over 80% full.", "Spin–orbit coupling is added to the collinear state by second variation. In r²SCAN the spin moments within atomic spheres are Cr 1.60, F1 0.04 μB. This calculation leaves out the U, so its moments and gap differ from the ground state's. Without spin–orbit coupling, and on a rough k-mesh, the gap is about 0.8 eV.", "The easiest direction comes out as [0.54 0 1]. Spins along b cost 0.0376 meV per magnetic atom more, and along [1 0 −0.82], the hardest, 0.3216. The barrier between the first two is K = 0.051 MJ/m³. K is less than semilocal functionals usually miss by in an insulator, so which direction is easier isn't settled.", "In meV per magnetic atom, the energy along b less that along [0.54 0 1] is made of +0.0375 from spin–orbit coupling in second variation and +0.0000 from the dipolar fields between the atoms (without a sample's shape). Half the change in each element's spin–orbit energy is Ra +0.0049, Cr +0.0296, F +0.0027. That splits what two elements cause together equally between them, and would add up to the first part if second order were exact.", "Orbital moments are means over a site's atoms, projected on orthogonalised (Löwdin) atomic orbitals, in second variation, and positive where parallel to the atom's spin.", "The anisotropy field 2|K|/M would be 0.65 T and the hardness 1.28, but no field, magnetic hardness or energy product is given as a value, since K's sign isn't settled.", "The dipolar part is summed over the spin density of the run without spin–orbit coupling. It leaves out each atom's field on itself, taking an atom to be all the points that lie nearest to it. With touching spheres as the atoms, it would be −0.0004 meV per magnetic atom, in place of +0.0000.", "In its projected form, r²SCAN sees the spin density only along the direction that is being tested, so a tilt of the spins away from that direction has no exchange field.", "The finest k-mesh has 1,176 points, with a smearing of 0.05 eV. The directions are compared by their free energies at that smearing. The PAW data and the cutoff, of 627 eV, are the defaults of the DFT code.", "The anisotropy is for 0 K, and includes the dipolar energy. We haven't tested the orbital moments against measurements. The anisotropy belongs to the distorted crystal, and can be quite different in space group R-3m, with which the relaxation began.", "The remaining notes are on the crystal's structure and ground state.", "The crystal's relaxation began in space group R-3m with 8 atoms in the primitive cell, and didn't keep that symmetry.", "The magnetic order is undecided, since the lowest states are too close to rank with confidence.", "The gap depends on the order: in r²SCAN+U and on the same k-points, another state, with opposed spins and no net moment, has a gap that is 0.09 eV wider."]}, "run_times": {"this_property": ["r²SCAN single point, 2 runs (8 atoms, spin-polarised): 14 s (80 k-points) and 17 s (147 k-points) on 4 vCPUs (Intel Xeon).", "NumPy and SciPy, dipolar sum over the spin density: 4 s on 4 vCPUs (Intel Xeon).", "r²SCAN single point with force-theorem magnetic anisotropy, continued from the converged state (8 atoms, 147 k-points, 1,176-point k-mesh for the non-self-consistent bands, spin-polarised): 2.2 min on 4 vCPUs (Intel Xeon).", "Together these used 11 vCPU-minutes."]}}